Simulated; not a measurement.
{"formula": "MgPdPt6", "space_group": "P4/mmm", "property": "electric field gradients and quadrupole couplings", "method": {"name": "r²SCAN", "program": "dft", "known_error": "In our tests on 74 crystals, 83 quadrupole couplings of various elements lay typically 10% from the measured ones, and within 25% four times in five, though small ones can be far off."}, "notes": ["Spin–orbit coupling is left out, which can move the gradients at and beside Pt. In our tests it moved some heavy elements' by next to nothing, and Bi's in Bi₂Se₃ by over half."], "caution": "Some of these results are doubtful; see the notes after them.", "structure": {"cell": {"a": 3.916, "c": 7.909}, "sites": [["Mg", "1a", 0, 0, 0], ["Pd", "1b", 0, 0, 0.5], ["Pt", "1c", 0.5, 0.5, 0], ["Pt", "1d", 0.5, 0.5, 0.5], ["Pt", "4i", 0, 0.5, 0.2476]], "relaxed_in": "r²SCAN", "starting_structure": "a calculated one from the Alexandria database"}, "values": {"sites": null}, "ground_state": {"method": "r²SCAN", "program": "dft", "energy_above_hull_meV_per_atom": 13, "magnetic_order": "none"}, "notes_on_the_results": {"notes": ["The gradients are for atoms at rest. Vzz is the tensor's principal value of largest size, in 10²¹ V/m², and η its asymmetry. A site's number counts its element's sites in the structure's order. None is given as a value, since a gradient at Pt didn't settle.", "At Pt1, Vzz = −10.4 along c and η = 0.", "The gradient at Pt2 didn't settle, since its Vzz of about −0.13 changes by 0.27 on a coarser mesh of k-points.", "At Pt3, Vzz = −4.10 at right angles to c and η = 0.39.", "By Löwdin's projections, Pt1's d orbitals hold 9.06 electrons, and dxy + dx²−y² − (dxz + dyz)/2 − dz² is +0.15, with z along the axis of Vzz; Pt3's d orbitals hold 9.03 electrons, and dxy + dx²−y² − (dxz + dyz)/2 − dz² is +0.12, with z along the axis of Vzz. These counts move charge from anions to cations, so they compare only between sites with like neighbours, and to about 0.03 electron. A positive imbalance makes Vzz more positive, but uneven p orbitals, which aren't counted, often outweigh it.", "Vzz at other sites: Mg −0.21, Pd −3.85.", "At another element's site that isn't called unsure, a coarser mesh of k-points may change the gradient by up to a quarter, or by 0.04 × 10²¹ V/m² where it is small.", "The remaining notes are on the crystal's structure and ground state.", "Another structure of this formula, one built by analogy with a form of LiPdPt₆, in space group Fm-3m, lies 11 meV per atom below the crystal."]}, "run_times": {"this_property": ["r²SCAN single point with electric field gradients (8 atoms, 3,150 k-points, 800 eV cutoff): 38 s on 16 vCPUs (AMD EPYC).", "r²SCAN single point with electric field gradients (8 atoms, 1,536 k-points, 800 eV cutoff): 54 s on 4 vCPUs (AMD EPYC).", "r²SCAN single point (8 atoms, 810 k-points): 23 s on 4 vCPUs (AMD EPYC).", "Together these used 15 vCPU-minutes."]}}